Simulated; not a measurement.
{"formula": "SrCoZn2Ga", "space_group": "P4/mmm", "property": "surface energy and work function", "of": {"face": "(1 0 0)", "termination": "half a plane of SrZn, with CoZnGa at 2.33 Å beneath it as cut"}, "method": {"name": "r²SCAN on a slab", "program": "dft", "known_error": "In our r²SCAN tests on four faces of Fe and Ni, work functions were 0.25 to 1.0 eV too low, and Fe's mean surface energy matched measurement; other magnets' are untested."}, "notes": ["The slab was started in the crystal's magnetic order, and no other was tried at the face.", "The surface stress is rough: in our test on one face of a metal, it went from 0.8 to 1.9 N/m with the mesh and the thickness.", "The moments are sizes, for each element's outermost atoms, however deep those lie. Each is within a sphere whose radius is about 0.4 of its atom's shortest bond, so a change in that bond at the face changes the value by that alone.", "The cut leaves half of one plane on each side, and a face that ends in a whole plane can have very different values.", "The cut breaks 18.9 Sr–Zn (3.26 Å), 9.4 Sr–Ga (3.30 Å) and 4.7 Co–Zn (2.34 Å) bonds per nm², for the two new faces together.", "The slab is bare and stoichiometric. A learned potential (PET-OMat) chose its cut and starting positions, from which r²SCAN relaxed it, with its middle held. A reconstruction may have been missed, and no other thickness was tried.", "The remaining notes are on the crystal's structure and ground state.", "r²SCAN puts the magnetic metals Cr, Fe and Co too low in energy beside many of their compounds, so one that has been made can seem unstable, most of all where that element is among its competing phases.", "r²SCAN can give a metal moments that are too large, or that the real one lacks, and can choose the wrong order."], "values": {"surface_energy_J_per_m2": 1.15, "work_function_eV": 3.0, "tensile_surface_stress_averaged_over_directions_N_per_m": 0.8, "outer_atoms_move_out_from_slab_middle_A": {"Sr": -0.31, "Zn": -0.1}, "moment_within_spheres_of_topmost_atoms_μB": {"Co": 1.0}, "their_moment_within_spheres_in_the_crystal_μB": {"Co": 0.86}}, "structure": {"cell": {"a": 4.67, "c": 4.536}, "sites": [["Sr", "1a", 0, 0, 0], ["Co", "1d", 0.5, 0.5, 0.5], ["Zn", "2e", 0, 0.5, 0.5], ["Ga", "1c", 0.5, 0.5, 0]], "relaxed_in": "r²SCAN", "starting_structure": "a calculated one from the Alexandria database", "slab": {"atoms": 30, "thickness_A": 14.0, "surface_cell": {"a": 6.51, "b": 6.51, "gamma": 91.7}}}, "ground_state": {"method": "r²SCAN", "program": "dft", "energy_above_hull_meV_per_atom": 102, "magnetic_order": "antiferromagnetic"}, "notes_on_the_results": {"notes": ["Another cut of this face gives 1.12 J/m², as the mean of its two sides."]}, "run_times": {"this_property": ["The learned potential PET-OMat, first guess at the structure, which DFT may not use (10 atoms): 10 s on 4 vCPUs (AMD EPYC).", "The learned potential PET-OMat, screening and relaxations of candidate slabs, 3 runs (at most 96 atoms): from 84 s (1 face) to 6.3 min (12 faces) on 16 vCPUs (AMD EPYC), summing to 9.3 min.", "r²SCAN relaxation in a fixed cell, 6 runs (spin-polarised, cell with vacuum): from 34 s to 3.3 min (both of those: 30 atoms, 36 k-points, 4 steps) on 16 vCPUs, summing to 11 min.", "r²SCAN single point, 9 runs (spin-polarised): from 50 s (10 atoms, 1,215 k-points) to 5.2 min (30 atoms, 81 k-points, cell with vacuum) on 16 vCPUs, summing to 20 min.", "Together these used 11 vCPU-hours.", "These runs were for 6 cuts of its faces together."]}}